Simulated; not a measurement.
{"formula": "SrNiCuGe", "space_group": "R3m", "property": "optical response and colour of a metal", "method": {"name": "r²SCAN", "program": "dft", "known_error": "In our tests on 21 metals, its reflectance near 633 nm missed the measured one by 4 percentage points in the median, but by 19 to 28 in copper, TiN and AuAl₂, and in an earlier test by 38 in VN."}, "notes": ["The spectrum is that of independent particles, without local fields or spin–orbit coupling. The free electrons' damping isn't calculated, but taken as 0.1 eV. The transitions between bands are smeared by 0.1 eV, and their lifetimes, which would smooth peaks and dips, are left out.", "A reflectance is a flat surface's at normal incidence, and the colour is that of its mirror reflection in daylight. They and ε are means over polarisations. The film is free-standing and has that mean ε, and the sunlight is AM1.5G. The sphere is far smaller than the wavelength, and a value for a range is a mean over photon energy.", "r²SCAN puts the filled d bands of Cu too high, so any transitions from them begin too low, in a true metal by some tenths of an eV.", "The lowest plasmon is taken as the first energy at which ε₁ rises through zero with an ε₂ under 2, or under 5 if that zero is sharp. The strongest peak of energy loss can lie far higher. Over 8 eV ε₁ often grazes zero, so the plasmon can be many eV wide, and another zero could have counted. Its energy hasn't been tested against measurement."], "values": {"unscreened_plasma_energy_of_free_electrons_eV": 4.85, "least_unscreened_plasma_energy_over_polarisations_eV": 1.38, "polarisation_of_plasmon_and_onset": "across c", "lowest_plasmon_eV": 12.37, "interband_onset_eV": null, "reflectance_percent": {"450 nm": 37, "550 nm": 44, "633 nm": 59, "650 nm": 59}, "permittivity_at_633_nm": {"ε1": -4.7, "ε2": 8.5}, "interband_ε2": {"0.5 eV": 43, "0.75 eV": 16, "1 eV": 15, "1.25 eV": 9.7, "1.5 eV": 14, "2 eV": 7.6, "3 eV": 7.5, "5 eV": 4.7}, "plasmonic_quality_−ε1/ε2_at_633_nm": 0.55, "colour_CIELAB": {"L*": 74, "a*": 10, "b*": 10, "C*": 14}, "sunlight_absorbed_by_an_opaque_piece_percent": 43, "daylight_through_a_10_nm_film_percent": 50, "width_of_hyperbolic_range_eV": 0.67, "absorption_of_a_small_sphere_in_water_um2_per_um3": {"400 to 700 nm": 29, "700 to 1350 nm": 5.7}, "mean_interband_ε2_from_800_to_2500_nm": 16}, "structure": {"cell": {"a": 4.148, "c": 15.838}, "sites": [["Sr", "3a", 0, 0, 0], ["Ni", "3a", 0, 0, 0.1875], ["Cu", "3a", 0, 0, 0.8104], ["Ge", "3a", 0, 0, 0.5113]], "relaxed_in": "r²SCAN", "starting_structure": "a calculated one from the Alexandria database"}, "ground_state": {"method": "r²SCAN", "program": "dft", "energy_above_hull_meV_per_atom": 63, "magnetic_order": "none"}, "notes_on_the_results": {"notes": ["The free electrons' plasma energy is 4.85 eV (5.9 across c and 1.4 along c). The plasmon is given for light polarised across c, where the crystal conducts best. That polarisation's ε₁ first rises through zero at 3.41 eV, but with an ε₂ of 5.9 that is too damped to count as a plasmon. The lowest zero that is sharp, or has little loss, is the plasmon at 12.37 eV.", "Up to 8 eV, the mean ε₂ of the transitions between bands has local peaks of 15 at 1.4 eV and 6.3 at 5.8 eV. For light polarised across c, the ε₂ of the transitions between bands is already over 1 at 0.3 eV, the lowest energy that is looked at, so no onset is given. A clear window, in which it stays under 1 just above the plasmon, is looked for only where the plasmon lies under 5 eV.", "At 633 nm, by axis, ε is −8.5 + 7.1i across c and 2.8 + 11i along c. Depending on the polarisation, it reflects 68% across c and 41% along c, a contrast of 28 points by the unrounded values.", "Between 0.5 and 5 eV, a small sphere of it in water absorbs with its most prominent peak at 2.22 eV, where its cross-section for each volume is 35 μm² per μm³ and ε is −3.4 + 5.4i for the polarisation that absorbs most. By 5 eV that cross-section has risen further, to 75. The sphere's plasmon needs ε₁ near −3.5 and a small ε₂.", "From 0.68 eV to 1.35 eV the crystal is hyperbolic: ε₁ is negative for one polarisation and positive for another, and in both larger in size than ε₂. The loss matters least at 1.20 eV, where ε is −25 + 12i across c and 19 + 7.9i along c. Its lower end is set by the positive ε₁, and just beyond it ε is 8.1 + 8.2i along c. Its upper end is set by the positive ε₁, and just beyond it ε is 21 + 21i along c."]}, "run_times": {"this_property": ["r²SCAN single point with independent-particle optics (4 atoms, 864 k-points, 65 bands, k·p interpolation between the k-points): 47 s on 4 vCPUs (AMD EPYC)."]}}